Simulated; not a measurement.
{"formula": "NaH", "space_group": "Fm-3m", "property": "relaxed structure and ground state", "method": {"name": "revPBE+D3", "program": "dft", "in_general": "The crystal is relaxed with density functional theory in a plane-wave PAW code, using revPBE+D3, with spin. That is revPBE, a GGA functional, with the D3(BJ) correction for dispersion forces. DFT starts from a learned potential's guess (PET-MAD or PET-OMat) where that lies near the starting structure, and from the starting structure too where the guess goes far. A few collinear magnetic orders are tried wherever a moment survives, and the relaxation keeps the starting symmetry unless such an order lowers it. All this is at 0 K, for perfectly ordered crystals, without zero-point energy, spin–orbit coupling or a Hubbard U."}, "structure": {"cell": {"a": 4.697}, "sites": [["Na", "4a", 0, 0, 0], ["H", "4b", 0.5, 0.5, 0.5]], "relaxed_in": "revPBE+D3", "starting_structure": "a measured one from the Crystallography Open Database", "before_relaxation": {"space_group": "Fm-3m", "cell": {"a": 4.88}, "sites": [["Na", "4a", 0, 0, 0], ["H", "4b", 0.5, 0.5, 0.5]]}}, "values": {"volume_Å3_per_atom": 12.95, "density_g_per_cm3": 1.54, "formation_energy_eV_per_atom": -0.278, "band_gap_eV": 4.09, "least_direct_gap_eV": 4.97, "magnetic_order": "none"}, "measured": ["Measured at an unlisted temperature: a = 4.880 Å (Wyckoff, Crystal Structures, volume 1, 1963; COD 9008680). The relaxed volume is 10.8% smaller."], "notes_on_the_results": {"notes": ["Relaxed NaH: space group Fm-3m, 2 atoms in the primitive cell, 12.95 Å³ per atom, 1.54 g/cm³", "Neighbours: Na has 6 H at 2.35 Å [NaH₆ octahedron]. H has 6 Na at 2.35 Å. The shortest Na–Na distance is 3.32 Å.", "Formation energy: −0.278 eV per atom, from bcc Na (space group Im-3m) and H₂ molecules.", "Magnetism: no moments survive from a start with parallel spins.", "Band gap (revPBE+D3): 4.09 eV, indirect, from W to L. The least direct gap is 4.97 eV, at L."]}, "run_times": {"this_calculation": ["revPBE+D3 single point, 2 runs (2 atoms): 1 s (7×7×7 k-mesh, spin-polarised) and 1 s (11×11×11 k-mesh) on 4 vCPUs (Intel Xeon).", "revPBE+D3 relaxation (2 atoms, 7×7×7 k-mesh, 4 steps): 1 s on 4 vCPUs (Intel Xeon).", "revPBE+D3 single point with band energies, 3 runs (2 atoms, 7×7×7 k-mesh): from 1 s (bands at 85 k-points) to 1 s (bands at 24 k-points) on 4 vCPUs (Intel Xeon), summing to 3 s.", "s-dftd3, D3 dispersion energies at several volumes (2 atoms): 1 s on 4 vCPUs (AMD EPYC).", "Together these used 28 vCPU-seconds."]}}